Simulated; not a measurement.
{"material": "amorphous Hf₅₈Sr₄₂ oxide", "nominal_atomic_percent": {"Hf": 22.48, "O": 61.24, "Sr": 16.28}, "how_its_cells_were_made": "The learned potential PET-MAD-S 1.6 cooled 6 melts of about 98 atoms (starting temperature 4400 to 4500 K) at 97 to 99 K/ps, with its pressure corrected to DFT's, to 45% of their starting temperature, and then to 300 K in a few ps. VASP, in r²SCAN+rVV10 without spin, then relaxed each glass's atoms and volume at 0 K. Springs kept the hot anions from pairing. So fast a quench leaves more disorder than a real glass has, and the composition may really crystallise or unmix.", "cell": "Number 2 of 6. One cell's values scatter about the glass's.", "atoms_in_the_cell": {"Hf": 22, "O": 60, "Sr": 16}, "structure": {"method": "A learned potential's quench, last relaxed in r²SCAN+rVV10 by our DFT code.", "cubic_cell_side_angstrom": 11.435, "positions_angstrom": {"Hf": [[4.66, 7.71, 6.26], [0.14, 2.15, 9.49], [7.47, 4.13, 6.16], [8.42, 2.87, 9.18], [10.22, 5.23, 7.73], [4.47, 4.77, 5.1], [5.97, 8.54, 0.37], [2.91, 6.71, 2.7], [10.87, 2.22, 6.53], [5.34, 1.2, 5.09], [10.82, 10.28, 5.25], [0.98, 6.84, 10.53], [5.39, 2.34, 8.08], [2.82, 0.23, 6.99], [5.16, 9.29, 3.56], [10.3, 5.03, 3.86], [2.28, 10.25, 4.09], [7.99, 10.73, 2.93], [7.28, 3.01, 3.29], [3.33, 8.24, 9.05], [1.76, 3.78, 4.08], [3.13, 2.13, 10.36]], "O": [[1.94, 8.35, 3.32], [0.95, 1.11, 7.43], [4.52, 3.48, 9.51], [8.75, 3.87, 4.44], [3.45, 3.15, 0.57], [4.67, 7.7, 2.19], [10.66, 5.81, 5.83], [2.86, 7.5, 7.25], [3.24, 0.66, 4.96], [2.69, 4.05, 5.79], [1.39, 8.73, 10.15], [9.45, 10.5, 1.66], [4.3, 8.95, 10.79], [10.07, 2.51, 10.69], [9.99, 9.78, 7.02], [6.59, 6.75, 11.35], [8.75, 10.15, 4.58], [6.07, 11.07, 3.99], [6.21, 8.06, 4.86], [7.01, 1.23, 8.76], [9.2, 3.36, 7.01], [3.38, 1.67, 8.31], [6.97, 9.93, 10.9], [1.63, 2.38, 2.72], [0.98, 5.57, 3.53], [1.29, 0.77, 10.37], [7.18, 4.31, 1.87], [0.17, 6.32, 8.71], [5.34, 2.45, 3.49], [1.51, 3.48, 10.12], [2.9, 6.45, 9.79], [2.09, 6.48, 0.93], [5.09, 3.07, 6.23], [4.09, 0.56, 11.12], [6.8, 9.2, 2.21], [5.25, 8.29, 8.17], [7.22, 1.96, 5.39], [3.91, 9.38, 5.18], [9.01, 4.85, 9.34], [10.88, 6.59, 0.27], [7.41, 2.97, 10.83], [6.41, 4.73, 4.48], [5.21, 5.78, 6.72], [10.51, 3.92, 2.22], [8.22, 5.87, 6.9], [3.49, 4.7, 3.18], [10.16, 0.83, 5.33], [3.67, 6.66, 4.76], [10.88, 8.46, 4.59], [0.51, 10.86, 3.46], [8.02, 1.3, 2.44], [9.91, 1.33, 8.37], [2.94, 10.23, 8.38], [3.64, 10.42, 2.58], [5.09, 0.41, 6.97], [11.43, 3.25, 4.89], [6.84, 3.78, 8.09], [9.25, 6.57, 3.21], [0.11, 3.66, 7.92], [1.36, 10.25, 6.01]], "Sr": [[2.5, 10.31, 0.26], [8.27, 0.6, 11.4], [6.71, 6.17, 8.8], [5.46, 4.35, 0.16], [5.36, 10.74, 9.32], [9.12, 4.8, 0.39], [8.22, 0.12, 6.79], [10.75, 1.54, 2.94], [1.19, 7.21, 5.58], [2.48, 4.73, 8.17], [0.3, 10.28, 8.56], [10.82, 8.29, 2.2], [8.78, 7.78, 5.51], [3.76, 1.44, 2.12], [6.89, 6.48, 2.84], [1.23, 4.16, 1.0]]}}, "density": {"method": "The volume that VASP's r²SCAN+rVV10 gave after the learned potential's quench.", "known_error": "It was 4% from the measured density (root mean square) in 45 oxide glasses and dense films.", "g_per_cm3": 6.98}, "thermal_conductivity": {"method": "Calculated by the harmonic theory of Allen and Feldman, in r²SCAN+rVV10 without spin, by our plane-wave PAW DFT code. That relaxed the cell's atoms again at its volume, to 0.003 eV/Å, and found its force constants by perturbation theory, at 500 eV and Γ. They were interpolated to 4×4×4 wavevectors, with the long-ranged forces of the Born charges. A mode's diffusivity sums its couplings to the others by the heat flux, and we gave that sum's delta function a Gaussian's standard deviation of 0.96 meV, which is four spacings of the lower half of the modes. The modes have Bose–Einstein statistics, and the structure is frozen at every temperature. Anharmonicity, the long free paths of sound waves, any electrons' heat and a film's interfaces are left out.", "known_error": "It usually reads low, and it failed its check on films. For about 55 bulk oxide glasses at room temperature, it gave a median 0.8 of the measured value, and 0.65 to 1.1 for eight in ten. About a quarter of those were measured as diffusivities, which we multiplied by our own heat capacities. For 19 oxide and nitride films the median was 0.8 too, but that range was 0.5 to 1.6, and it predicted the changes between one laboratory's films no better than assuming none. In–Zn and In–Ga–Zn oxides read 0.45 to 0.75, and no oxide of Hf or Zr could be checked. Other temperatures are nearly unchecked, and the cold values can be much lower still, as Si₃N₄'s was at 100 K.", "at_300_k_w_per_m_k": 0.637, "along_x_y_and_z_at_300_k_w_per_m_k": [0.676, 0.589, 0.645], "by_temperature_w_per_m_k": {"100 K": 0.357, "150 K": 0.468, "200 K": 0.546, "250 K": 0.6, "300 K": 0.637, "400 K": 0.682, "500 K": 0.707, "600 K": 0.721}}, "dielectric_response": {"method": "Perturbation theory in r²SCAN+rVV10 by our DFT code, on a shifted 2×2×2 mesh, with the ions' part from the harmonic modes at Γ. One soft mode can dominate that part in a cell.", "known_error": "These weren't themselves checked against measurements. In 356 oxide cells both constants were a median 2% above those of a method in VASP, whose static constant erred by about 25% against measured oxides. That one was 1.6 to 1.8 times too high for five of nine films with much La or Zr, and only 0.4 to 0.6 of the four highest measured constants, those of Nb₂O₅, SrTa₂O₆, LaLuO₃ and a bismuth borate.", "electronic_dielectric_constant": 3.62, "static_dielectric_constant": 14.3, "mean_born_charges_e": {"Hf": 4.5, "O": -2.32, "Sr": 2.52}}, "run_times": ["r²SCAN+rVV10 relaxation, perturbation theory with a field and Allen–Feldman sums in our DFT code (98 atoms): 837 s on 16 vCPUs (AMD EPYC)."]}